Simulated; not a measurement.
{"film": "amorphous In–Ga oxide (In:Ga = 1:5)", "defect": "an oxygen vacancy", "method": "Plane-wave PAW DFT in VASP 6.6.1, with the potentials In_d, Ga_d_GW, Zn, O and H, at 450 eV, in a periodic amorphous cell of about 72 metal atoms, made self-consistent at the one k-point (¼, ¼, ¼). Each run begins with a rough one in PBEsol, which in a charged cell gives a BRMIX warning, as it starts from neutral atoms. Every run is a single point at a structure that r²SCAN relaxed in our DFT code, in a cell that a learned potential had quenched. A defect's structure is a minimum from a search about one site. It needn't be the lowest there, nor its charge the stable one. The cell has one defect for about 100 O, and a uniform background cancels any charge. Its O are matched to the perfect film's by the least movement, which also names any vacant site, and a distance from the defect is from the nearest of that site and its H. r²SCAN and LAK are meta-GGAs, and HSE06 is a screened hybrid. A hyperfine coupling, as ESR or ENDOR sees it, is between the cell's one unpaired electron and a nucleus, with the atoms at rest, scalar relativity and no spin–orbit coupling. It has an isotropic (Fermi contact) part and a dipolar one, and its principal values include both. The core's polarisation is included for O, and left out for the metals. The nuclear g-factors are 5.586 for ¹H, −0.758 for ¹⁷O, 1.231 for ¹¹⁵In, 1.344 for ⁶⁹Ga and 0.350 for ⁶⁷Zn, from PySCF's table. An atom's spin is that within its own sphere, so the atoms' spins add up to less than one, and H's small sphere holds only about 37% of a neutral H atom's. The spread is the share of the atoms over which the spin lies, by the participation ratio of their spins' sizes. The pattern's standard deviation is that in field of all the ESR lines together, resolved splittings included, from the couplings of all the cell's In, Ga and H, taken as those isotopes, over all directions, at a g of 2 and in a much greater field. It isn't one line's width, and where one nucleus gives most of it, ESR may see separate lines. In, Ga and Zn count as bonded to O within 2.65, 2.35 and 2.5 Å, and to H within 2.45, 2.2 and 2.25, and H to O within 1.3.", "film's_making": "The film is modelled by 8 cubic, periodic and stoichiometric cells of 180 atoms, with no surface and no hydrogen of their own. A learned potential cooled each from a melt, at 10 K/ps from 1,900 to 700 K, at no pressure. r²SCAN relaxed the cells to zero pressure, though a cube keeps a shear stress of about 1 GPa, and aged them: it put a vacancy (neutral, and +2) or a proton at each O, or a hydride beside each metal atom, relaxed, undid that and relaxed again, and kept any form that was over 0.04 eV lower with no O–O or metal–metal bond. A wider search can still find lower ones. A sputtered or ALD film isn't made so, and its structure may differ.", "known_errors": "Such a form is almost never the stable one, and many sites have none. Of about 2,100, 99% lay over the mean of the two neighbouring charges in HSE06, and a neutral H atom by 1.7 to 3.2 eV. In eight small radicals in r²SCAN, each element's largest principal values were on average within 3% of those of PySCF with all electrons. In another, whose spin lies in a p orbital of O, r²SCAN's isotropic part there was 50% too large, and HSE06's 4%. At a Zn with spin in its d shell, the core's term that is left out can exceed the isotropic coupling. In six defects' cells in r²SCAN, four k-points moved the largest isotropic coupling by at most 3%, though in three the gap closed, so a larger cell, which wasn't tried, might not hold the electron so. LAK's and HSE06's values are at r²SCAN's structure, and would differ at their own. No second code has repeated a film.", "lab_check": "Against the largest principal values at ten nuclei, of interstitial Zn in ZnSe, H in CaF₂, muonium in MgO and the radicals ZnH, GaO and InO, HSE06's median miss was 5%, with eight within 30%, which passes our bars of 15% and three quarters. r²SCAN's was 5%, and LAK's 6%. But the only Ga and In among them, in GaO and InO, were 46 and 68% too small in HSE06, 30 and 44% in r²SCAN, and 10 and 12% in LAK. We found no measured coupling of a vacancy, or in a film.", "series": "Hyperfine couplings: oxygen vacancies in amorphous In–Ga oxide (In:Ga = 1:5)", "cell": {"name": "cell 5, site 147", "atoms_with_no_defect": "In12 Ga60 O108", "side_Å": 12.96, "film's_density_g/cm³": 5.5}, "charge": "+1", "metals_about_the_vacant_site_in_the_perfect_film": "Ga3", "atoms_within_4_Å_of_the_defect_or_described_below,_by_their_numbers_in_this_cell,_xyz_in_Å": "the vacant site: 0.00 0.00 0.00; Ga 36: 0.55 -0.47 1.29; O 72: -0.93 0.91 0.94; Ga 43: -1.11 -1.39 -0.65; Ga 62: -0.39 1.98 -0.43; O 78: 1.73 -1.59 0.33; O 127: -1.93 -0.51 -2.03; O 130: 1.02 0.79 2.56; O 100: 0.74 2.02 -1.94; O 166: 0.92 -0.65 -2.80; O 97: -0.17 -1.67 2.54; Ga 15: 2.00 0.78 -2.31; O 86: 0.83 3.00 0.57; O 85: -0.36 -2.91 -1.40; Ga 65: -1.05 2.01 2.65; O 87: 3.32 0.28 -1.09; Ga 60: 1.20 -3.25 -0.56; O 93: -2.41 -2.55 0.03; O 92: -1.59 2.74 -1.55; Ga 63: -0.81 -0.17 -3.48; Ga 35: 1.68 2.57 2.22; Ga 64: 3.55 -1.53 -0.65; O 144: 3.39 1.70 1.27", "electrons": "one more than O²⁻, OH⁻, H⁻ and H₂ need", "spin's_spread": {"r²SCAN": 0.035, "LAK": 0.034, "HSE06": 0.032}, "atom_with_the_most_spin_in_its_sphere": {"r²SCAN": "Ga 43", "LAK": "Ga 43", "HSE06": "Ga 43"}, "nuclei,_which_are_any_H_and_the_atoms_with_the_most_spin_or_contact_density": [{"nucleus": "⁶⁹Ga of atom 43", "neighbours": "O at 1.83, 1.85 and 1.87 Å; nearest metal Ga at 2.71 Å", "from_the_defect_Å": 1.9, "in_the_perfect_film": "O at 1.82, 1.85, 1.85 and 1.88 Å; nearest metal Ga at 2.88 Å", "moved_from_there_Å": 0.15, "spin_in_s,_p_and_d": {"r²SCAN": "0.111 0.126 0.004", "LAK": "0.118 0.130 0.002", "HSE06": "0.116 0.130 0.006"}, "isotropic_coupling_MHz": {"r²SCAN": 2136, "LAK": 2274, "HSE06": 2197}, "principal_values_MHz": {"r²SCAN": [2057, 2059, 2292], "LAK": [2189, 2191, 2443], "HSE06": [2114, 2116, 2359]}}, {"nucleus": "¹⁷O of atom 72", "neighbours_(and_how_many_O_each_metal_has)": "Ga at 1.82 Å (4 O), Ga at 2.04 Å (4 O), Ga at 2.05 Å (4 O)", "from_the_defect_Å": 1.6, "in_the_perfect_film": "Ga at 1.85 Å (5 O), Ga at 1.87 Å (4 O), Ga at 1.98 Å (5 O)", "moved_from_there_Å": 1.39, "spin_in_s,_p_and_d": {"r²SCAN": "0.015 0.076 0.000", "LAK": "0.015 0.081 0.000", "HSE06": "0.016 0.074 0.000"}, "isotropic_coupling_MHz": {"r²SCAN": -139, "LAK": -140, "HSE06": -141}, "principal_values_MHz": {"r²SCAN": [-123, -124, -170], "LAK": [-125, -126, -170], "HSE06": [-124, -125, -173]}}, {"nucleus": "¹⁷O of atom 78", "neighbours_(and_how_many_O_each_metal_has)": "Ga at 1.89 Å (4 O), Ga at 1.96 Å (5 O), Ga at 2.07 Å (5 O)", "from_the_defect_Å": 2.37, "in_the_perfect_film": "Ga at 1.90 Å (5 O), Ga at 1.92 Å (5 O), Ga at 2.10 Å (5 O)", "moved_from_there_Å": 0.45, "spin_in_s,_p_and_d": {"r²SCAN": "0.007 0.080 0.000", "LAK": "0.007 0.082 0.000", "HSE06": "0.008 0.077 0.000"}, "isotropic_coupling_MHz": {"r²SCAN": -64.7, "LAK": -67.0, "HSE06": -63.7}, "principal_values_MHz": {"r²SCAN": [-48.3, -48.9, -96.7], "LAK": [-51.4, -52.0, -97.7], "HSE06": [-47.7, -48.0, -95.2]}}, {"nucleus": "⁶⁹Ga of atom 36", "neighbours": "O at 1.85, 1.88, 1.89 and 2.05 Å; nearest metal Ga at 2.71 Å", "from_the_defect_Å": 1.48, "in_the_perfect_film": "O at 1.88, 1.91, 1.92, 1.92 and 2.06 Å; nearest metal Ga at 2.86 Å", "moved_from_there_Å": 0.6, "spin_in_s,_p_and_d": {"r²SCAN": "0.018 0.023 0.015", "LAK": "0.017 0.021 0.014", "HSE06": "0.019 0.025 0.016"}, "isotropic_coupling_MHz": {"r²SCAN": 356, "LAK": 321, "HSE06": 364}, "principal_values_MHz": {"r²SCAN": [332, 336, 399], "LAK": [295, 299, 368], "HSE06": [339, 343, 410]}}, {"nucleus": "⁶⁹Ga of atom 65", "neighbours": "O at 1.81, 1.84, 2.01 and 2.04 Å; nearest metal Ga at 2.82 Å", "from_the_defect_Å": 3.49, "in_the_perfect_film": "O at 1.82, 1.85, 1.87 and 2.00 Å; nearest metal Ga at 2.85 Å", "moved_from_there_Å": 0.44, "spin_in_s,_p_and_d": {"r²SCAN": "0.005 0.007 0.002", "LAK": "0.005 0.007 0.002", "HSE06": "0.005 0.007 0.002"}, "isotropic_coupling_MHz": {"r²SCAN": 105, "LAK": 95, "HSE06": 89}, "principal_values_MHz": {"r²SCAN": [99, 99, 115], "LAK": [89, 89, 107], "HSE06": [84, 84, 99]}}, {"nucleus": "⁶⁹Ga of atom 64", "neighbours": "O at 1.88, 1.90, 1.90, 1.99 and 2.07 Å; nearest metal Ga at 2.91 Å", "from_the_defect_Å": 3.92, "in_the_perfect_film": "O at 1.86, 1.89, 1.91, 1.95 and 2.10 Å; nearest metal Ga at 3.00 Å", "moved_from_there_Å": 0.17, "spin_in_s,_p_and_d": {"r²SCAN": "0.002 0.002 0.001", "LAK": "0.002 0.001 0.001", "HSE06": "0.002 0.002 0.001"}, "isotropic_coupling_MHz": {"r²SCAN": 41.5, "LAK": 34.1, "HSE06": 33.2}, "principal_values_MHz": {"r²SCAN": [39.5, 40.0, 45.0], "LAK": [32.1, 32.4, 37.7], "HSE06": [31.3, 31.6, 36.7]}}], "ESR_pattern's_standard_deviation_mT": {"whole": {"r²SCAN": 86.8, "LAK": 92.0, "HSE06": 89.2}, "without_the_nucleus_that_adds_most": {"r²SCAN": 15.4, "LAK": 13.8, "HSE06": 15.3}}, "run_times": ["r²SCAN single point with spin, and hyperfine couplings, in VASP (179 atoms): 1,379 s on 16 vCPUs (Intel Xeon).", "LAK single point with spin, and hyperfine couplings, in VASP (179 atoms): 2,434 s on 16 vCPUs (AMD EPYC).", "HSE06 single point with spin, and hyperfine couplings, in VASP (179 atoms): 5,951 s on 32 vCPUs (AMD EPYC)."]}